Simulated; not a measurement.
{"series": "A molecule breaks one of a surface atom's bonds (the etchant: HF; the proton's relay: HF; the surface: β-Si₃N₄(0001) with 6.0 OH and 6.0 NH per nm²; the site: 1; the bond: to *N (a back bond); the atom's bonds to the solid: 3)", "what_changes": "the atom's end groups", "about": "These values are gathered from the members' own records, and the series may have further members that aren't given here. A pair of members is compared in the methods that have both. The methods disagree on it if two put it in opposite orders, each by more than any stated margin, and it's otherwise too close to tell if one is within that margin. Signs are counted likewise. A percentage is null where the mean size is within the margin. Agreement between methods doesn't show that they're right.", "quantities": [{"quantity": "the barrier from the lowest earlier minimum on the surface to the saddle, in eV", "methods_and_checks": ["Plane-wave PAW DFT on slabs in VASP 6.6.1, with no zero-point terms. A learned potential proposed the structures, r²SCAN+rVV10 converged them, and any other method is a single point on those. Where 17 saddles from the same search were set against experiments, mostly for small molecules on silicon and metals, r²SCAN+rVV10's energy from the gas was off by 0.38 eV on average (70% of their mean size), and too low in 16. Against seven measured activation energies of eliminations from silanes, halodisilanes and germanes in the gas, r²SCAN+rVV10 with zero-point terms was off by 0.18 eV on average (8%), and missed our mark on the changes between like reactions (0.28 eV off, or about 100% of their mean size). On those molecules ωB97M-V (7%) and CCSD(T) (5%) met our marks. The highest step of one atom's removal didn't predict the measured activation energies of eight whole etches of Si and SiO₂, and missed our mark. Three of those, all by halogens or their atoms, had a stage for which no path to a stable product was found, and the other five were off by 0.8 eV on average (about 80%). These checks, and any counts of repeated searches, are from calculations in our DFT code, another code. The quickest 26 of 28 steps that were searched afresh in both codes had the same sort of outcome, though in one a search found only a part of the path. Their r²SCAN+rVV10 barriers and other energies differed by a mean 0.018 eV (under 2%), and by at most 0.05 eV but for two reaction energies (0.13 and 0.28 eV), whose searches probably found different products. The other 2 weren't compared. RPBE has no dispersion term, so can put a state that dispersion binds, as it does a large adsorbed molecule, far too high. The methods' agreement is therefore also counted without it. A value “on a cluster” is a hybrid's on the slab, corrected to the named method on a cluster that is cut from it, and so isn't independent of that hybrid's."], "members": [{"member": "(OH)", "note": "Its own record lists a doubt. Its saddle is very loose, or another motion's.", "r²SCAN+rVV10": 1.31, "CCSD(T) on a cluster": 1.34, "HSE06-D3(BJ)": 1.37, "rev-vdW-DF2": 1.19, "RPBE": 1.29, "ωB97M-V on a cluster": 1.3}, {"member": "F", "note": "Its own record lists a doubt.", "r²SCAN+rVV10": 1.2, "CCSD(T) on a cluster": 1.42, "HSE06-D3(BJ)": 1.35, "rev-vdW-DF2": 1.17, "RPBE": 1.37, "ωB97M-V on a cluster": 1.31}], "agreement": {"margin": 0.03, "all methods but CCSD(T) on a cluster and RPBE and ωB97M-V on a cluster": {"on_each_member's_sign": {"agree": 2, "disagree": 0}, "on_each_pair's_order": {"agree": 0, "disagree": 0, "too_close_to_tell": 1}}, "all methods": {"on_each_member's_sign": {"agree": 2, "disagree": 0}, "on_each_pair's_order": {"agree": 0, "disagree": 1}}, "HSE06-D3(BJ) against r²SCAN+rVV10": {"on_each_member's_sign": {"agree": 2, "disagree": 0}, "on_each_pair's_order": {"agree": 0, "disagree": 0, "too_close_to_tell": 1}, "mean_difference": 0.105, "mean_absolute_difference_as_percent_of_the_mean_size": 8.4, "mean_absolute_difference_in_changes_between_members_as_percent_of_their_mean_size": 81.8}, "rev-vdW-DF2 against r²SCAN+rVV10": {"on_each_member's_sign": {"agree": 2, "disagree": 0}, "on_each_pair's_order": {"agree": 0, "disagree": 0, "too_close_to_tell": 1}, "mean_difference": -0.075, "mean_absolute_difference_as_percent_of_the_mean_size": 6.0, "mean_absolute_difference_in_changes_between_members_as_percent_of_their_mean_size": 81.8}, "CCSD(T) on a cluster against r²SCAN+rVV10": {"on_each_member's_sign": {"agree": 2, "disagree": 0}, "on_each_pair's_order": {"agree": 0, "disagree": 1}, "mean_difference": 0.125, "mean_absolute_difference_as_percent_of_the_mean_size": 10.0, "mean_absolute_difference_in_changes_between_members_as_percent_of_their_mean_size": 172.7}, "RPBE against r²SCAN+rVV10": {"on_each_member's_sign": {"agree": 2, "disagree": 0}, "on_each_pair's_order": {"agree": 0, "disagree": 1}, "mean_difference": 0.075, "mean_absolute_difference_as_percent_of_the_mean_size": 7.6, "mean_absolute_difference_in_changes_between_members_as_percent_of_their_mean_size": 172.7}, "ωB97M-V on a cluster against r²SCAN+rVV10": {"on_each_member's_sign": {"agree": 2, "disagree": 0}, "on_each_pair's_order": {"agree": 0, "disagree": 0, "too_close_to_tell": 1}, "mean_difference": 0.05, "mean_absolute_difference_as_percent_of_the_mean_size": 4.8, "mean_absolute_difference_in_changes_between_members_as_percent_of_their_mean_size": 109.1}}}, {"quantity": "the largest rise on the whole way from the reactants to the products, any desorption included, in eV", "methods_and_checks": ["Plane-wave PAW DFT on slabs in VASP 6.6.1, with no zero-point terms. A learned potential proposed the structures, r²SCAN+rVV10 converged them, and any other method is a single point on those. Where 17 saddles from the same search were set against experiments, mostly for small molecules on silicon and metals, r²SCAN+rVV10's energy from the gas was off by 0.38 eV on average (70% of their mean size), and too low in 16. Against seven measured activation energies of eliminations from silanes, halodisilanes and germanes in the gas, r²SCAN+rVV10 with zero-point terms was off by 0.18 eV on average (8%), and missed our mark on the changes between like reactions (0.28 eV off, or about 100% of their mean size). On those molecules ωB97M-V (7%) and CCSD(T) (5%) met our marks. The highest step of one atom's removal didn't predict the measured activation energies of eight whole etches of Si and SiO₂, and missed our mark. Three of those, all by halogens or their atoms, had a stage for which no path to a stable product was found, and the other five were off by 0.8 eV on average (about 80%). These checks, and any counts of repeated searches, are from calculations in our DFT code, another code. The quickest 26 of 28 steps that were searched afresh in both codes had the same sort of outcome, though in one a search found only a part of the path. Their r²SCAN+rVV10 barriers and other energies differed by a mean 0.018 eV (under 2%), and by at most 0.05 eV but for two reaction energies (0.13 and 0.28 eV), whose searches probably found different products. The other 2 weren't compared. RPBE has no dispersion term, so can put a state that dispersion binds, as it does a large adsorbed molecule, far too high. The methods' agreement is therefore also counted without it. A value “on a cluster” is a hybrid's on the slab, corrected to the named method on a cluster that is cut from it, and so isn't independent of that hybrid's."], "members": [{"member": "(OH)", "note": "Its own record lists a doubt. Its saddle is very loose, or another motion's.", "r²SCAN+rVV10": 1.31, "CCSD(T) on a cluster": 1.34, "HSE06-D3(BJ)": 1.37, "rev-vdW-DF2": 1.19, "RPBE": 1.29, "ωB97M-V on a cluster": 1.3}, {"member": "F", "note": "Its own record lists a doubt.", "r²SCAN+rVV10": 1.2, "CCSD(T) on a cluster": 1.42, "HSE06-D3(BJ)": 1.35, "rev-vdW-DF2": 1.17, "RPBE": 1.37, "ωB97M-V on a cluster": 1.31}], "agreement": {"margin": 0.03, "all methods but CCSD(T) on a cluster and RPBE and ωB97M-V on a cluster": {"on_each_member's_sign": {"agree": 2, "disagree": 0}, "on_each_pair's_order": {"agree": 0, "disagree": 0, "too_close_to_tell": 1}}, "all methods": {"on_each_member's_sign": {"agree": 2, "disagree": 0}, "on_each_pair's_order": {"agree": 0, "disagree": 1}}, "HSE06-D3(BJ) against r²SCAN+rVV10": {"on_each_member's_sign": {"agree": 2, "disagree": 0}, "on_each_pair's_order": {"agree": 0, "disagree": 0, "too_close_to_tell": 1}, "mean_difference": 0.105, "mean_absolute_difference_as_percent_of_the_mean_size": 8.4, "mean_absolute_difference_in_changes_between_members_as_percent_of_their_mean_size": 81.8}, "rev-vdW-DF2 against r²SCAN+rVV10": {"on_each_member's_sign": {"agree": 2, "disagree": 0}, "on_each_pair's_order": {"agree": 0, "disagree": 0, "too_close_to_tell": 1}, "mean_difference": -0.075, "mean_absolute_difference_as_percent_of_the_mean_size": 6.0, "mean_absolute_difference_in_changes_between_members_as_percent_of_their_mean_size": 81.8}, "CCSD(T) on a cluster against r²SCAN+rVV10": {"on_each_member's_sign": {"agree": 2, "disagree": 0}, "on_each_pair's_order": {"agree": 0, "disagree": 1}, "mean_difference": 0.125, "mean_absolute_difference_as_percent_of_the_mean_size": 10.0, "mean_absolute_difference_in_changes_between_members_as_percent_of_their_mean_size": 172.7}, "RPBE against r²SCAN+rVV10": {"on_each_member's_sign": {"agree": 2, "disagree": 0}, "on_each_pair's_order": {"agree": 0, "disagree": 1}, "mean_difference": 0.075, "mean_absolute_difference_as_percent_of_the_mean_size": 7.6, "mean_absolute_difference_in_changes_between_members_as_percent_of_their_mean_size": 172.7}, "ωB97M-V on a cluster against r²SCAN+rVV10": {"on_each_member's_sign": {"agree": 2, "disagree": 0}, "on_each_pair's_order": {"agree": 0, "disagree": 0, "too_close_to_tell": 1}, "mean_difference": 0.05, "mean_absolute_difference_as_percent_of_the_mean_size": 4.8, "mean_absolute_difference_in_changes_between_members_as_percent_of_their_mean_size": 109.1}}}, {"quantity": "the saddle's energy from the gas, in eV", "methods_and_checks": ["Plane-wave PAW DFT on slabs in VASP 6.6.1, with no zero-point terms. A learned potential proposed the structures, r²SCAN+rVV10 converged them, and any other method is a single point on those. Where 17 saddles from the same search were set against experiments, mostly for small molecules on silicon and metals, r²SCAN+rVV10's energy from the gas was off by 0.38 eV on average (70% of their mean size), and too low in 16. Against seven measured activation energies of eliminations from silanes, halodisilanes and germanes in the gas, r²SCAN+rVV10 with zero-point terms was off by 0.18 eV on average (8%), and missed our mark on the changes between like reactions (0.28 eV off, or about 100% of their mean size). On those molecules ωB97M-V (7%) and CCSD(T) (5%) met our marks. The highest step of one atom's removal didn't predict the measured activation energies of eight whole etches of Si and SiO₂, and missed our mark. Three of those, all by halogens or their atoms, had a stage for which no path to a stable product was found, and the other five were off by 0.8 eV on average (about 80%). These checks, and any counts of repeated searches, are from calculations in our DFT code, another code. The quickest 26 of 28 steps that were searched afresh in both codes had the same sort of outcome, though in one a search found only a part of the path. Their r²SCAN+rVV10 barriers and other energies differed by a mean 0.018 eV (under 2%), and by at most 0.05 eV but for two reaction energies (0.13 and 0.28 eV), whose searches probably found different products. The other 2 weren't compared. RPBE has no dispersion term, so can put a state that dispersion binds, as it does a large adsorbed molecule, far too high. The methods' agreement is therefore also counted without it. A value “on a cluster” is a hybrid's on the slab, corrected to the named method on a cluster that is cut from it, and so isn't independent of that hybrid's."], "members": [{"member": "(OH)", "note": "Its own record lists a doubt. Its saddle is very loose, or another motion's.", "r²SCAN+rVV10": 0.03, "CCSD(T) on a cluster": 0.37, "HSE06-D3(BJ)": 0.28, "rev-vdW-DF2": 0.08, "RPBE": 0.82, "ωB97M-V on a cluster": 0.23}, {"member": "F", "note": "Its own record lists a doubt.", "r²SCAN+rVV10": 0.01, "CCSD(T) on a cluster": 0.49, "HSE06-D3(BJ)": 0.32, "rev-vdW-DF2": 0.1, "RPBE": 0.86, "ωB97M-V on a cluster": 0.31}], "agreement": {"margin": 0.03, "all methods but CCSD(T) on a cluster and RPBE and ωB97M-V on a cluster": {"on_each_member's_sign": {"agree": 0, "disagree": 0, "too_close_to_tell": 2}, "on_each_pair's_order": {"agree": 0, "disagree": 0, "too_close_to_tell": 1}}, "all methods": {"on_each_member's_sign": {"agree": 0, "disagree": 0, "too_close_to_tell": 2}, "on_each_pair's_order": {"agree": 0, "disagree": 0, "too_close_to_tell": 1}}, "HSE06-D3(BJ) against r²SCAN+rVV10": {"on_each_member's_sign": {"agree": 0, "disagree": 0, "too_close_to_tell": 2}, "on_each_pair's_order": {"agree": 0, "disagree": 0, "too_close_to_tell": 1}, "mean_difference": 0.28, "mean_absolute_difference_as_percent_of_the_mean_size": null, "mean_absolute_difference_in_changes_between_members_as_percent_of_their_mean_size": null}, "rev-vdW-DF2 against r²SCAN+rVV10": {"on_each_member's_sign": {"agree": 0, "disagree": 0, "too_close_to_tell": 2}, "on_each_pair's_order": {"agree": 0, "disagree": 0, "too_close_to_tell": 1}, "mean_difference": 0.07, "mean_absolute_difference_as_percent_of_the_mean_size": null, "mean_absolute_difference_in_changes_between_members_as_percent_of_their_mean_size": null}, "CCSD(T) on a cluster against r²SCAN+rVV10": {"on_each_member's_sign": {"agree": 0, "disagree": 0, "too_close_to_tell": 2}, "on_each_pair's_order": {"agree": 0, "disagree": 0, "too_close_to_tell": 1}, "mean_difference": 0.41, "mean_absolute_difference_as_percent_of_the_mean_size": null, "mean_absolute_difference_in_changes_between_members_as_percent_of_their_mean_size": null}, "RPBE against r²SCAN+rVV10": {"on_each_member's_sign": {"agree": 0, "disagree": 0, "too_close_to_tell": 2}, "on_each_pair's_order": {"agree": 0, "disagree": 0, "too_close_to_tell": 1}, "mean_difference": 0.82, "mean_absolute_difference_as_percent_of_the_mean_size": null, "mean_absolute_difference_in_changes_between_members_as_percent_of_their_mean_size": null}, "ωB97M-V on a cluster against r²SCAN+rVV10": {"on_each_member's_sign": {"agree": 0, "disagree": 0, "too_close_to_tell": 2}, "on_each_pair's_order": {"agree": 0, "disagree": 0, "too_close_to_tell": 1}, "mean_difference": 0.25, "mean_absolute_difference_as_percent_of_the_mean_size": null, "mean_absolute_difference_in_changes_between_members_as_percent_of_their_mean_size": null}}}, {"quantity": "the adsorption energy, in eV", "methods_and_checks": ["Plane-wave PAW DFT on slabs in VASP 6.6.1, with no zero-point terms. A learned potential proposed the structures, r²SCAN+rVV10 converged them, and any other method is a single point on those. Where 17 saddles from the same search were set against experiments, mostly for small molecules on silicon and metals, r²SCAN+rVV10's energy from the gas was off by 0.38 eV on average (70% of their mean size), and too low in 16. Against seven measured activation energies of eliminations from silanes, halodisilanes and germanes in the gas, r²SCAN+rVV10 with zero-point terms was off by 0.18 eV on average (8%), and missed our mark on the changes between like reactions (0.28 eV off, or about 100% of their mean size). On those molecules ωB97M-V (7%) and CCSD(T) (5%) met our marks. The highest step of one atom's removal didn't predict the measured activation energies of eight whole etches of Si and SiO₂, and missed our mark. Three of those, all by halogens or their atoms, had a stage for which no path to a stable product was found, and the other five were off by 0.8 eV on average (about 80%). These checks, and any counts of repeated searches, are from calculations in our DFT code, another code. The quickest 26 of 28 steps that were searched afresh in both codes had the same sort of outcome, though in one a search found only a part of the path. Their r²SCAN+rVV10 barriers and other energies differed by a mean 0.018 eV (under 2%), and by at most 0.05 eV but for two reaction energies (0.13 and 0.28 eV), whose searches probably found different products. The other 2 weren't compared. RPBE has no dispersion term, so can put a state that dispersion binds, as it does a large adsorbed molecule, far too high. The methods' agreement is therefore also counted without it. A value “on a cluster” is a hybrid's on the slab, corrected to the named method on a cluster that is cut from it, and so isn't independent of that hybrid's."], "members": [{"member": "(OH)", "note": "Its own record lists a doubt.", "r²SCAN+rVV10": -1.28, "CCSD(T) on a cluster": -0.98, "HSE06-D3(BJ)": -1.09, "rev-vdW-DF2": -1.1, "RPBE": -0.48, "ωB97M-V on a cluster": -1.07}, {"member": "F", "note": "Its own record lists a doubt.", "r²SCAN+rVV10": -1.19, "CCSD(T) on a cluster": -0.92, "HSE06-D3(BJ)": -1.04, "rev-vdW-DF2": -1.06, "RPBE": -0.51, "ωB97M-V on a cluster": -1.0}], "agreement": {"margin": 0.03, "all methods but CCSD(T) on a cluster and RPBE and ωB97M-V on a cluster": {"on_each_member's_sign": {"agree": 2, "disagree": 0}, "on_each_pair's_order": {"agree": 1, "disagree": 0}}, "all methods": {"on_each_member's_sign": {"agree": 2, "disagree": 0}, "on_each_pair's_order": {"agree": 0, "disagree": 0, "too_close_to_tell": 1}}, "HSE06-D3(BJ) against r²SCAN+rVV10": {"on_each_member's_sign": {"agree": 2, "disagree": 0}, "on_each_pair's_order": {"agree": 1, "disagree": 0}, "mean_difference": 0.17, "mean_absolute_difference_as_percent_of_the_mean_size": 13.8, "mean_absolute_difference_in_changes_between_members_as_percent_of_their_mean_size": 44.4}, "rev-vdW-DF2 against r²SCAN+rVV10": {"on_each_member's_sign": {"agree": 2, "disagree": 0}, "on_each_pair's_order": {"agree": 1, "disagree": 0}, "mean_difference": 0.155, "mean_absolute_difference_as_percent_of_the_mean_size": 12.6, "mean_absolute_difference_in_changes_between_members_as_percent_of_their_mean_size": 55.6}, "CCSD(T) on a cluster against r²SCAN+rVV10": {"on_each_member's_sign": {"agree": 2, "disagree": 0}, "on_each_pair's_order": {"agree": 1, "disagree": 0}, "mean_difference": 0.285, "mean_absolute_difference_as_percent_of_the_mean_size": 23.1, "mean_absolute_difference_in_changes_between_members_as_percent_of_their_mean_size": 33.3}, "RPBE against r²SCAN+rVV10": {"on_each_member's_sign": {"agree": 2, "disagree": 0}, "on_each_pair's_order": {"agree": 0, "disagree": 0, "too_close_to_tell": 1}, "mean_difference": 0.74, "mean_absolute_difference_as_percent_of_the_mean_size": 59.9, "mean_absolute_difference_in_changes_between_members_as_percent_of_their_mean_size": 133.3}, "ωB97M-V on a cluster against r²SCAN+rVV10": {"on_each_member's_sign": {"agree": 2, "disagree": 0}, "on_each_pair's_order": {"agree": 1, "disagree": 0}, "mean_difference": 0.2, "mean_absolute_difference_as_percent_of_the_mean_size": 16.2, "mean_absolute_difference_in_changes_between_members_as_percent_of_their_mean_size": 22.2}}}, {"quantity": "the reaction energy, in eV", "methods_and_checks": ["Plane-wave PAW DFT on slabs in VASP 6.6.1, with no zero-point terms. A learned potential proposed the structures, r²SCAN+rVV10 converged them, and any other method is a single point on those. Where 17 saddles from the same search were set against experiments, mostly for small molecules on silicon and metals, r²SCAN+rVV10's energy from the gas was off by 0.38 eV on average (70% of their mean size), and too low in 16. Against seven measured activation energies of eliminations from silanes, halodisilanes and germanes in the gas, r²SCAN+rVV10 with zero-point terms was off by 0.18 eV on average (8%), and missed our mark on the changes between like reactions (0.28 eV off, or about 100% of their mean size). On those molecules ωB97M-V (7%) and CCSD(T) (5%) met our marks. The highest step of one atom's removal didn't predict the measured activation energies of eight whole etches of Si and SiO₂, and missed our mark. Three of those, all by halogens or their atoms, had a stage for which no path to a stable product was found, and the other five were off by 0.8 eV on average (about 80%). These checks, and any counts of repeated searches, are from calculations in our DFT code, another code. The quickest 26 of 28 steps that were searched afresh in both codes had the same sort of outcome, though in one a search found only a part of the path. Their r²SCAN+rVV10 barriers and other energies differed by a mean 0.018 eV (under 2%), and by at most 0.05 eV but for two reaction energies (0.13 and 0.28 eV), whose searches probably found different products. The other 2 weren't compared. RPBE has no dispersion term, so can put a state that dispersion binds, as it does a large adsorbed molecule, far too high. The methods' agreement is therefore also counted without it. A value “on a cluster” is a hybrid's on the slab, corrected to the named method on a cluster that is cut from it, and so isn't independent of that hybrid's."], "members": [{"member": "(OH)", "note": "Its own record lists a doubt. It's to the lowest product found, which is at another bond or site than the path. The path's own is -0.15 eV in r²SCAN+rVV10.", "r²SCAN+rVV10": -0.37, "HSE06-D3(BJ)": -0.17, "rev-vdW-DF2": -0.22, "RPBE": 0.05}, {"member": "F", "note": "Its own record lists a doubt. It's to the lowest product found, which is at another bond or site than the path. The path's own is -0.13 eV in r²SCAN+rVV10.", "r²SCAN+rVV10": -0.28, "HSE06-D3(BJ)": -0.1, "rev-vdW-DF2": -0.14, "RPBE": 0.12}], "agreement": {"margin": 0.03, "all methods but RPBE": {"on_each_member's_sign": {"agree": 2, "disagree": 0}, "on_each_pair's_order": {"agree": 1, "disagree": 0}}, "all methods": {"on_each_member's_sign": {"agree": 0, "disagree": 2}, "on_each_pair's_order": {"agree": 1, "disagree": 0}}, "HSE06-D3(BJ) against r²SCAN+rVV10": {"on_each_member's_sign": {"agree": 2, "disagree": 0}, "on_each_pair's_order": {"agree": 1, "disagree": 0}, "mean_difference": 0.19, "mean_absolute_difference_as_percent_of_the_mean_size": 58.5, "mean_absolute_difference_in_changes_between_members_as_percent_of_their_mean_size": 22.2}, "rev-vdW-DF2 against r²SCAN+rVV10": {"on_each_member's_sign": {"agree": 2, "disagree": 0}, "on_each_pair's_order": {"agree": 1, "disagree": 0}, "mean_difference": 0.145, "mean_absolute_difference_as_percent_of_the_mean_size": 44.6, "mean_absolute_difference_in_changes_between_members_as_percent_of_their_mean_size": 11.1}, "RPBE against r²SCAN+rVV10": {"on_each_member's_sign": {"agree": 0, "disagree": 2}, "on_each_pair's_order": {"agree": 1, "disagree": 0}, "mean_difference": 0.41, "mean_absolute_difference_as_percent_of_the_mean_size": 126.2, "mean_absolute_difference_in_changes_between_members_as_percent_of_their_mean_size": 22.2}}}]}